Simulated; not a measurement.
{"formula": "Ca2Ir4GeSi3", "space_group": "P-4m2", "property": "orbital make-up of the electronic states", "method": {"name": "r²SCAN, with Löwdin's projections of the states", "program": "our DFT code", "known_error": "In our tests on 61 crystals, our DFT code and VASP agreed within 0.05 eV on a centre and 1 point on a share nine times in ten, but another choice of orbitals often changes a share by 10 to 60% of itself, and typically moves a centre by 0.1 eV, or by 0.3 for an early metal's d and 0.7 for a metal's p."}, "notes": ["Our DFT code projects the states on free atoms' orbitals, made orthogonal by Löwdin's method, and our own script averages over energy, so counts and shares are approximate.", "A shell's centre is the mean energy of the middle 80% of its filled states, over all its element's atoms, and its marks are the means around their 10% and 90% points. Its count includes its share of the bonds, so a formally empty shell has one too.", "Energies are from the Fermi level, and states are counted down to −12 eV, or −17 for Ge 4s, Ge 4p and Si 3p. A shell may have gaps between its marks, so its centre is a mean and needn't be a level. Weight in a distant band can pull a mark far out, and the centre too.", "Densities of states are of both spins, and are converged to about 5%, except beside narrow peaks and in dips. Those at the Fermi level are averaged over about 0.1 eV, so beside a steep edge they take in its tail.", "The rest of the states lies in shells that aren't named, such as most elements' outer s, or in no orbital, as between the atoms. Most metals' empty p shells aren't projected on, so their neighbours' counts and shares take in part of that weight.", "The empty d shell of Ca is projected on for the shares, and not for the counts.", "The d shell of Ca is wide enough to take in part of the neighbours' states, so its weight at the Fermi level can be too high.", "These states are calculated without spin–orbit coupling, which would split Ir 5d."], "structure": {"cell": {"a": 4.14, "c": 9.917}, "sites": [["Ca", "2g", 0, 0.5, 0.2496], ["Ir", "1a", 0, 0, 0], ["Ir", "1b", 0.5, 0.5, 0], ["Ir", "2g", 0, 0.5, 0.6323], ["Ge", "1c", 0.5, 0.5, 0.5], ["Si", "1d", 0, 0, 0.5], ["Si", "2g", 0, 0.5, 0.8749]], "relaxed_in": "r²SCAN", "starting_structure": "a calculated one from the Alexandria database"}, "values": {"filled_shells": {"Ir 5d": {"electrons_per_atom": 8.2, "centre_eV": -3.41, "lower_mark_eV": -5.9, "upper_mark_eV": -1.5}, "Ge 4s": {"electrons_per_atom": 1.4, "centre_eV": -9.65, "lower_mark_eV": -11.7, "upper_mark_eV": -3.7}, "Ge 4p": {"electrons_per_atom": 2.9, "centre_eV": -4.37, "lower_mark_eV": -8.1, "upper_mark_eV": -0.7}, "Si 3p": {"electrons_per_atom": 2.9, "centre_eV": -4.33, "lower_mark_eV": -6.8, "upper_mark_eV": -1.0}}, "states_at_the_fermi_level_per_eV_per_atom": 0.43, "mean_states_per_eV_per_atom_in_ranges_from_the_fermi_level": {"−1.5 to 0 eV": 0.38, "−0.3 to 0 eV": 0.39, "0 to 0.3 eV": 0.47, "0 to 1.5 eV": 0.42}, "shares_at_the_fermi_level_percent": {"Ir 5d": 37, "Si 3p": 22, "Ca 3d": 16, "Ge 4p": 11, "Ge 4s": 1, "the rest": 13}, "states_at_the_fermi_level_per_eV_per_atom_of_its_element": {"Ca 3d": 0.34, "Ir 5d": 0.39, "Ge 4s": 0.045, "Ge 4p": 0.47, "Si 3p": 0.32}}, "ground_state": {"method": "r²SCAN", "program": "our DFT code", "energy_above_hull_meV_per_atom": 53, "magnetic_order": "none"}, "notes_on_the_results": {"notes": ["Within 1.5 eV of the Fermi level the density of states, per eV and atom and averaged over about 0.1 eV, is highest (0.58) at +1.45 eV. Within 1.5 eV of the Fermi level it is lowest (0.31) at +0.80 eV."]}, "run_times": {"this_property": ["Our DFT code, r²SCAN single point with density of states, 2 runs (10 atoms, 324 k-points, 1,792-point k-mesh for the density of states): 23 to 25 s each on 16 vCPUs (AMD EPYC).", "Of these, the runs added for the analysis of the shells (methods run: r²SCAN) used 6.1 vCPU-minutes.", "Of these, the runs added for the analysis of the Fermi level (methods run: r²SCAN) used 6.7 vCPU-minutes.", "A calculation may also rest on runs that weren't added for it."]}}